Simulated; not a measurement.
{"material": "amorphous SiO₂/largely crystalline HfO₂ with an oxide layer of 50% La and 50% Nb, at 10.9×10¹⁴ cations/cm²", "family": "thinner and thicker dipole layers between amorphous silica and largely crystalline hafnia", "design": {"dopant": "La", "codopant": "Nb", "share": 50, "cations": 12}, "added_cations_1e14_per_cm2": {"La": 5.44, "Nb": 5.44}, "method": "Learned potentials made this structure. NEP89 quenched the two films, and PET-MAD relaxed them, and then, with every mass set to 25 u, melted the middle of the stack at 5000 K, held it at 3200 K for 4.5 ps, cooled it to 1400 K in 9 ps and then to 100 K, and relaxed it. r²SCAN at 500 eV (PAW, Γ point, dipole correction) then relaxed it for up to 12 steps, towards 0.12 eV/Å. Atoms tagged 0 stayed where the potentials put them, and those tagged 2 moved as one body. The undoped stacks' and crystalline oxides' values were calculated beforehand in the DFT code, with the same PAW files. A threshold shift is the vacuum step of a blank, which is the same stack with a layer of HfO₂, less this stack's. The blank's layer has as many cations as this one. What HSE06 adds to the blank is taken from a blank with eight. No cell was tested for whether bonds still join the silica to the hafnia.", "check_against_measurements": "At this dose the method failed its check. With La, Al and Y, mean shifts from the blank were 0.37 V off, where predicting no shift gives 0.29, though the three came out in the measured order. From the stack with no layer, which wasn't the check's zero, they were 0.20 V off. The measured values were interpolated or scaled from other doses, and the other elements and quantities are unchecked at this one. Measured with La alone, in other stacks: −55 mV for each 10¹⁴/cm² (Suarez-Segovia et al., IEEE Electron Device Letters), and −0.35 V from a cap of unknown dose (Sato et al., VLSI Symposium 2008). No measured shift was compared for Nb.", "limits": "There is no silicon channel, gate metal or fixed charge, and the layer was put at the interface by hand. The potentials have no explicit long-range electrostatics. PET-MAD's energies favour large dipoles more than r²SCAN's do, so it probably exaggerates differences between layers. The slab's free faces can set its gap. The melt's height is fixed by an assumed volume for each oxide, which the added thickness mostly repeats.", "note": "This is one small glass. Its step scatters from glass to glass by 0.6 to 1.2 V, depending on the layer, so only the mean of many is a prediction. A state's shares are as the DFT code divides it among the atoms, and another division would give other shares.", "zero_of_the_shifts": "The blank only adds HfO₂ to HfO₂, which should shift nothing, yet its vacuum step lies 0.41 ± 0.05 V from that of the stack with no layer, for an unknown cause. So the zero of these shifts is unsure by about that much, and those from the blank were mostly more negative than the measured ones.", "threshold_shift_of_all_cells_V": {"mean": -0.447, "standard_error": 0.075, "cells": 128, "mean_from_the_stack_with_no_layer": -0.037}, "r2SCAN": {"vacuum_step_hafnia_less_silica_eV": -1.079, "slab_gap_eV": 3.369, "highest_filled_state_shares": {"O": 0.95, "Si": 0.0, "Hf": 0.02, "Nb": 0.01, "La": 0.02}, "lowest_empty_state_shares": {"O": 0.33, "Si": 0.0, "Hf": 0.04, "Nb": 0.62, "La": 0.01}, "threshold_shift_V": -0.485, "largest_force_left_eV_per_angstrom": 0.108, "dopants": {"La": {"effective_coordination_number": 5.76, "oxygen_bond_angstrom": 2.464, "share_of_its_oxygens_on_Si": 0.47, "share_of_its_oxygens_on_Hf": 0.33}, "Nb": {"effective_coordination_number": 4.48, "oxygen_bond_angstrom": 1.908, "share_of_its_oxygens_on_Si": 0.16, "share_of_its_oxygens_on_Hf": 0.4}}, "Si_O_Si_bridges": 40, "oxygens_on_one_Si": 16, "O_O_bonds": 0}, "structure_from_the_learned_potentials": {"cell_angstrom": [10.5, 10.5, 31.0], "elements": "O O O O O O Si O O O O O Si Si O O Si O O Si O O Si Si O O O Si O Si Si O O O O O Si O O O Si O O Si Si Si O Si Si Si Si Si O O Si Si O O O O O Si O O Si O O O O O O O Hf O Hf Hf O Hf Hf Hf O Hf O O O O O O O Hf Hf O Hf Hf O O O O Hf O O O Hf O O O O Hf O O O O O Hf O O O Hf Hf Hf O Hf O O O Hf Hf O O O O O O O O O O Hf Hf O O O Hf O O O O O O Nb La O La Nb O O O O Nb O O O O La O O La Nb O O O La O Nb Nb O O O La O", "tags": "110111010000111101000011111101010110011010100010111110011111100110000001211121212222122121212111212211212112111221112111122221221122122221211122111111111111111111111111111111111111", "positions_angstrom": [[9.079, 1.355, 11.516], [9.545, 2.557, 14.33], [5.738, 10.232, 6.154], [7.293, 7.952, 13.163], [2.154, 5.638, 15.589], [3.848, 0.218, 10.806], [6.43, 6.566, 7.382], [4.653, 6.562, 13.536], [1.25, 0.537, 7.267], [0.655, 1.933, 5.146], [3.642, 8.702, 6.592], [6.142, 5.999, 8.904], [5.786, 6.287, 10.442], [6.38, 8.718, 12.071], [10.064, 1.317, 8.928], [9.812, 9.548, 13.415], [0.728, 7.141, 7.783], [2.202, 1.704, 9.372], [9.621, 7.134, 5.236], [8.644, 1.46, 8.121], [10.139, 5.967, 7.54], [3.02, 0.403, 5.474], [6.876, 6.561, 18.494], [7.652, 0.853, 12.191], [7.504, 0.641, 13.774], [6.894, 2.219, 11.63], [2.97, 8.239, 11.311], [1.402, 5.765, 14.15], [0.461, 9.756, 5.041], [3.944, 5.52, 12.551], [0.999, 1.764, 8.303], [5.971, 7.856, 10.777], [2.16, 6.698, 7.13], [1.224, 7.241, 9.359], [8.962, 4.014, 11.019], [4.944, 6.432, 6.667], [1.363, 0.512, 5.65], [7.863, 2.432, 9.17], [9.324, 6.527, 11.975], [7.773, 0.113, 7.895], [3.136, 0.354, 9.352], [8.379, 9.39, 5.724], [2.441, 2.7, 14.576], [7.14, 9.61, 6.781], [4.124, 10.233, 6.531], [3.674, 7.267, 7.302], [6.882, 5.51, 11.34], [10.28, 2.947, 6.131], [2.617, 8.009, 9.746], [8.354, 5.237, 11.901], [6.435, 0.647, 14.983], [8.247, 2.593, 10.742], [0.013, 4.954, 14.469], [0.056, 8.493, 7.187], [9.87, 8.713, 5.734], [3.534, 9.638, 12.011], [3.868, 3.334, 17.627], [0.023, 1.04, 16.649], [4.336, 5.746, 10.984], [0.882, 7.285, 13.898], [7.175, 9.994, 11.477], [9.252, 5.818, 6.184], [8.962, 2.128, 6.669], [2.605, 10.133, 13.217], [9.111, 4.055, 14.566], [9.746, 4.379, 5.54], [3.961, 7.389, 8.898], [6.796, 8.162, 7.445], [7.65, 5.815, 6.589], [4.055, 0.388, 8.025], [0.745, 3.134, 7.447], [2.277, 9.498, 9.199], [5.264, 6.645, 24.429], [8.831, 4.231, 22.094], [5.376, 0.506, 20.636], [8.871, 5.654, 20.6], [5.264, 2.761, 25.902], [7.028, 8.336, 21.795], [3.514, 4.057, 25.532], [3.505, 5.538, 17.103], [1.764, 2.761, 25.905], [7.016, 9.308, 25.53], [0.014, 0.278, 24.144], [7.014, 2.807, 23.948], [5.542, 5.57, 18.411], [5.267, 8.013, 25.9], [5.264, 10.453, 25.954], [0.566, 3.738, 17.399], [3.512, 2.806, 23.947], [1.799, 5.774, 20.447], [3.514, 9.307, 25.53], [6.794, 7.147, 20.044], [7.012, 4.057, 25.532], [0.029, 3.148, 21.82], [5.344, 6.904, 22.275], [10.21, 2.051, 20.182], [3.514, 0.279, 24.14], [1.573, 9.324, 18.921], [8.762, 6.643, 24.43], [0.018, 8.058, 23.944], [0.046, 4.612, 20.22], [8.862, 7.206, 15.116], [0.015, 9.305, 25.531], [1.918, 9.42, 22.07], [3.516, 5.53, 24.143], [1.766, 1.613, 22.106], [3.606, 1.741, 20.276], [1.764, 6.643, 24.428], [7.037, 9.787, 20.113], [8.789, 1.707, 22.326], [1.765, 4.219, 22.01], [8.765, 8.012, 25.901], [8.764, 10.454, 25.959], [7.04, 3.147, 21.89], [10.465, 7.11, 20.32], [5.202, 4.181, 22.129], [0.015, 2.805, 23.95], [8.758, 0.509, 20.63], [0.064, 8.384, 21.859], [3.471, 3.101, 21.822], [1.318, 9.401, 15.941], [5.266, 1.394, 24.429], [3.516, 8.056, 23.945], [1.764, 5.203, 25.955], [5.264, 5.203, 25.957], [5.159, 5.6, 20.662], [1.764, 1.393, 24.432], [8.766, 2.762, 25.905], [3.598, 6.996, 20.355], [5.255, 1.679, 22.296], [8.761, 5.203, 25.958], [7.013, 5.529, 24.142], [1.768, 6.932, 22.238], [7.018, 8.058, 23.944], [1.764, 8.012, 25.899], [7.017, 0.281, 24.142], [1.765, 10.452, 25.957], [3.611, 8.298, 21.846], [0.013, 4.057, 25.534], [5.362, 9.458, 22.051], [7.004, 4.612, 20.442], [8.654, 6.916, 22.218], [8.766, 1.394, 24.433], [0.012, 5.529, 24.144], [3.506, 4.486, 20.257], [4.474, 3.977, 12.863], [8.317, 4.5, 15.93], [0.131, 10.151, 20.781], [4.971, 9.279, 12.74], [3.551, 1.587, 18.068], [10.258, 5.978, 17.024], [4.942, 4.409, 15.65], [7.318, 9.828, 17.639], [1.955, 0.256, 20.556], [4.294, 7.163, 16.389], [1.695, 1.336, 18.76], [5.995, 9.669, 15.483], [5.294, 0.879, 18.506], [10.329, 2.281, 18.142], [7.071, 1.37, 16.28], [3.623, 9.809, 20.337], [8.618, 2.883, 18.278], [3.368, 0.636, 16.548], [0.606, 0.895, 14.335], [9.273, 0.204, 18.611], [7.036, 1.81, 20.393], [6.456, 6.58, 14.994], [0.403, 9.702, 17.567], [9.688, 8.339, 17.47], [8.313, 5.779, 18.518], [6.853, 7.575, 17.279], [6.684, 3.36, 17.493], [8.091, 4.715, 13.435], [9.517, 7.777, 13.508], [4.169, 3.11, 14.472], [5.141, 1.504, 14.46], [2.336, 5.375, 12.881], [2.0, 5.961, 18.348], [3.561, 9.062, 15.251], [8.705, 9.433, 22.01]]}, "structure_after_r2SCAN": {"cell_angstrom": [10.5, 10.5, 31.0], "elements": "O O O O O O Si O O O O O Si Si O O Si O O Si O O Si Si O O O Si O Si Si O O O O O Si O O O Si O O Si Si Si O Si Si Si Si Si O O Si Si O O O O O Si O O Si O O O O O O O Hf O Hf Hf O Hf Hf Hf O Hf O O O O O O O Hf Hf O Hf Hf O O O O Hf O O O Hf O O O O Hf O O O O O Hf O O O Hf Hf Hf O Hf O O O Hf Hf O O O O O O O O O O Hf Hf O O O Hf O O O O O O Nb La O La Nb O O O O Nb O O O O La O O La Nb O O O La O Nb Nb O O O La O", "tags": "110111010000111101000011111101010110011010100010111110011111100110000001211121212222122121212111212211212112111221112111122221221122122221211122111111111111111111111111111111111111", "positions_angstrom": [[9.144, 1.305, 11.454], [9.699, 2.474, 14.248], [5.738, 10.232, 6.154], [7.409, 7.927, 13.105], [2.333, 5.586, 15.607], [3.879, 0.219, 10.801], [6.43, 6.566, 7.382], [4.743, 6.508, 13.583], [1.25, 0.537, 7.267], [0.655, 1.933, 5.146], [3.642, 8.702, 6.592], [6.142, 5.999, 8.904], [5.866, 6.245, 10.461], [6.473, 8.69, 12.035], [10.066, 1.309, 8.916], [9.968, 9.495, 13.393], [0.728, 7.141, 7.783], [2.203, 1.702, 9.371], [9.621, 7.134, 5.236], [8.644, 1.46, 8.121], [10.139, 5.967, 7.54], [3.02, 0.403, 5.474], [7.162, 6.304, 18.534], [7.742, 0.808, 12.174], [7.652, 0.523, 13.749], [6.98, 2.199, 11.676], [3.009, 8.231, 11.295], [1.542, 5.696, 14.178], [0.461, 9.756, 5.041], [4.065, 5.445, 12.59], [0.999, 1.764, 8.303], [6.059, 7.816, 10.752], [2.16, 6.698, 7.13], [1.22, 7.252, 9.358], [9.054, 3.969, 10.992], [4.944, 6.432, 6.667], [1.363, 0.512, 5.65], [7.866, 2.425, 9.175], [9.439, 6.487, 11.936], [7.773, 0.113, 7.895], [3.144, 0.358, 9.357], [8.379, 9.39, 5.724], [2.64, 2.594, 14.606], [7.14, 9.61, 6.781], [4.124, 10.233, 6.531], [3.674, 7.267, 7.302], [6.986, 5.467, 11.328], [10.28, 2.947, 6.131], [2.622, 8.012, 9.739], [8.471, 5.202, 11.878], [6.533, 0.453, 14.917], [8.303, 2.563, 10.738], [0.18, 4.853, 14.533], [0.056, 8.493, 7.187], [9.87, 8.713, 5.734], [3.604, 9.614, 11.989], [4.23, 3.02, 17.637], [0.164, 0.66, 16.634], [4.43, 5.708, 11.021], [1.001, 7.193, 13.876], [7.217, 9.987, 11.423], [9.252, 5.818, 6.184], [8.962, 2.128, 6.669], [2.697, 10.084, 13.218], [9.267, 3.966, 14.529], [9.746, 4.379, 5.54], [3.961, 7.389, 8.898], [6.796, 8.162, 7.445], [7.65, 5.815, 6.589], [4.055, 0.388, 8.025], [0.745, 3.134, 7.447], [2.279, 9.506, 9.206], [5.574, 6.171, 24.443], [9.119, 3.763, 22.082], [5.674, 0.03, 20.671], [9.155, 5.19, 20.607], [5.574, 2.287, 25.916], [7.336, 7.887, 21.835], [3.824, 3.583, 25.546], [3.799, 5.312, 17.05], [2.074, 2.288, 25.919], [7.325, 8.834, 25.544], [0.324, -0.196, 24.158], [7.324, 2.334, 23.962], [5.818, 5.322, 18.388], [5.576, 7.539, 25.914], [5.574, 9.98, 25.968], [0.805, 3.307, 17.372], [3.822, 2.332, 23.962], [2.104, 5.293, 20.467], [3.824, 8.834, 25.544], [7.095, 6.693, 20.134], [7.322, 3.583, 25.546], [0.328, 2.661, 21.825], [5.646, 6.425, 22.3], [10.431, 1.598, 20.18], [3.824, -0.194, 24.154], [1.951, 9.024, 18.92], [9.072, 6.17, 24.444], [0.328, 7.584, 23.958], [0.33, 4.142, 20.195], [8.961, 7.194, 15.074], [0.324, 8.831, 25.545], [2.243, 8.958, 22.067], [3.825, 5.056, 24.157], [2.042, 1.164, 22.112], [3.865, 1.236, 20.296], [2.074, 6.17, 24.442], [7.335, 9.322, 20.137], [9.109, 1.23, 22.349], [2.052, 3.762, 22.014], [9.074, 7.538, 25.915], [9.074, 9.98, 25.973], [7.337, 2.675, 21.891], [10.771, 6.643, 20.33], [5.511, 3.709, 22.14], [0.325, 2.331, 23.964], [9.067, 0.019, 20.662], [0.372, 7.915, 21.873], [3.753, 2.621, 21.836], [1.613, 9.192, 15.928], [5.575, 0.92, 24.444], [3.825, 7.583, 23.96], [2.074, 4.729, 25.969], [5.574, 4.73, 25.971], [5.465, 5.13, 20.68], [2.074, 0.92, 24.446], [9.075, 2.289, 25.919], [3.899, 6.514, 20.38], [5.543, 1.216, 22.311], [9.07, 4.729, 25.972], [7.323, 5.056, 24.156], [2.074, 6.469, 22.252], [7.328, 7.584, 23.959], [2.074, 7.538, 25.913], [7.326, -0.192, 24.156], [2.075, 9.979, 25.972], [3.931, 7.816, 21.869], [0.323, 3.584, 25.548], [5.671, 8.994, 22.106], [7.287, 4.111, 20.392], [8.971, 6.441, 22.233], [9.076, 0.921, 24.447], [0.322, 5.056, 24.158], [3.816, 3.998, 20.28], [4.615, 3.907, 12.868], [8.486, 4.344, 15.915], [0.44, 9.673, 20.801], [5.045, 9.221, 12.695], [3.836, 1.279, 18.076], [10.607, 5.554, 17.133], [5.113, 4.24, 15.62], [7.453, 9.734, 17.644], [2.29, -0.263, 20.516], [4.563, 6.972, 16.434], [1.974, 1.016, 18.727], [6.18, 9.44, 15.405], [5.546, 0.449, 18.568], [10.566, 1.87, 18.158], [7.087, 1.211, 16.229], [3.966, 9.298, 20.367], [8.815, 2.37, 18.222], [3.691, 0.371, 16.536], [0.762, 0.78, 14.327], [9.575, -0.29, 18.62], [7.346, 1.315, 20.433], [6.66, 6.571, 15.018], [0.7, 9.343, 17.56], [10.21, 7.848, 17.457], [8.554, 5.432, 18.517], [7.152, 7.426, 17.42], [6.964, 3.23, 17.463], [8.255, 4.68, 13.424], [9.644, 7.727, 13.478], [4.363, 2.937, 14.43], [5.241, 1.266, 14.321], [2.46, 5.279, 12.91], [2.299, 5.528, 18.372], [3.737, 8.806, 15.145], [9.017, 8.963, 22.052]]}, "run_times": ["melt and quench of 2 cells with the learned potential PET-MAD, 64 runs (180 atoms): 2,250 to 5,180 s each on 4 vCPUs (AMD EPYC, Intel Xeon).", "r²SCAN relaxation, 128 runs (180 atoms): 137 to 967 s each on 16 vCPUs (AMD EPYC, Intel Xeon).", "HSE06 single point, 4 runs (180 atoms): 591 to 1,078 s each on 16 vCPUs (AMD EPYC, Intel Xeon)."]}